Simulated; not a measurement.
{"formula": "Ca4GeSb", "space_group": "C2/c", "property": "plasma frequency and Fermi velocity", "method": {"name": "r²SCAN", "program": "The DFT code and BoltzTraP2 26.3.1", "known_error": "In our tests on 28 metals, its plasma frequencies missed the measured ones by 13% in the median and were mostly too high, most of all in the magnets Fe and FeSn, at 1.7 and 2.6 times the measured."}, "notes": ["The sums over the Fermi surface are at 300 K, without spin–orbit coupling. The plasma frequency is Drude's, unscreened. All electrons are taken to have one mean free path λ, which isn't calculated. Correlations that make electrons heavier are left out.", "These are the figures of the magnetic order that is given, and can change much with that order."], "caution": "Some of these results are doubtful; see the notes after them.", "structure": {"cell": {"a": 9.576, "b": 13.727, "c": 6.807, "beta": 122.3}, "sites": [["Ca", "8f", 0.1171, 0.1757, 0.0963], ["Ca", "8f", 0.2068, 0.4373, 0.2829], ["Ge", "4e", 0, 0.9988, 0.25], ["Sb", "4e", 0, 0.6355, 0.25]], "relaxed_in": "r²SCAN", "starting_structure": "a calculated one from the Alexandria database"}, "values": {"plasma_frequency_eV": 2.06, "rms_fermi_velocity_1e5_m_per_s": 4.85, "resistivity_times_mean_free_path_1e-16_ohm_m2": 66.4, "lowest_plasma_frequency_eV": 0.47, "highest_plasma_frequency_eV": 3.47, "resistivity_times_mean_free_path_along_best_axis_1e-16_ohm_m2": 24.9, "resistivity_times_mean_free_path_along_worst_axis_1e-16_ohm_m2": 575, "spin_polarisation_of_current_percent": 3}, "ground_state": {"method": "r²SCAN", "program": "dft", "energy_above_hull_meV_per_atom": 102, "magnetic_order": "ferromagnetic"}, "notes_on_the_results": {"notes": ["The plasma frequency is 3.47 eV along c, 0.68 normal to the bc plane and 0.47 along b, with a root mean square of 2.06.", "The resistivity times λ is 24.9 × 10⁻¹⁶ Ω m² along c, 306 normal to the bc plane and 575 along b, with a harmonic mean of 66.4.", "The mean plasma frequency is 1.47 eV for the majority spin and 1.44 eV for the minority spin, which add in squares. In these sums the two spins have 0.03 and 0.19 states per eV and atom, with root-mean-square velocities of 9.40 and 3.64 × 10⁵ m/s. With one relaxation time, the current's spin polarisation is 3%, in favour of the majority spin.", "A check of the slopes at some points suggests that the interpolation makes the plasma frequency about 4% too low.", "Its free electrons move almost only along one direction. Such a metal often opens a gap by a Peierls distortion, which needs a larger cell or less symmetry than the relaxation allows.", "The remaining notes are on the crystal's structure and ground state.", "DFT often gives a metal weak moments that the real one lacks, so this one's may not be real."]}, "run_times": {"this_property": ["r²SCAN single point with band energies, 23 runs (12 atoms, 240 k-points, spin-polarised): from 81 s (bands at 72 k-points) to 4.5 min (bands at 855 k-points) on 16 vCPUs (Intel Xeon), summing to 63 min.", "BoltzTraP2, band interpolation and Boltzmann transport, 4 runs (12 atoms, 9 bands): from 4 s (72 irreducible k-points) to 8 s (1,177 irreducible k-points) on 4 vCPUs (Intel Xeon), summing to 22 s.", "BoltzTraP2, band interpolation and Boltzmann transport, 2 runs (12 atoms, 9 bands): 27 s (3,422 irreducible k-points) and 3.8 min (9,353 irreducible k-points) on 32 vCPUs (AMD EPYC).", "Together these used 19 vCPU-hours."]}}